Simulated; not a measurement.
{"formula": "Rb2Zn3(SeO3)4", "space_group": "P2_1/c", "property": "relaxed structure and ground state", "method": {"name": "vdW-DF3-opt2", "program": "VASP 6.6.1", "in_general": "The crystal is relaxed with density functional theory in VASP, a plane-wave PAW code, using vdW-DF3-opt2, a nonlocal van der Waals functional, with spin. DFT starts from a learned potential's guess (PET-MAD or PET-OMat) where that lies near the starting structure, and from the starting structure too where the guess goes far. A few collinear magnetic orders are tried wherever a moment survives, and the relaxation keeps the starting symmetry unless such an order lowers it. All this is at 0 K, for perfectly ordered crystals, without zero-point energy, spin–orbit coupling or a Hubbard U. VASP gives the energies, forces and stresses, and our own optimiser moves the atoms and the cell, with the stress corrected for the finite cutoff."}, "structure": {"cell": {"a": 14.279, "b": 6.905, "c": 14.658, "beta": 93.69}, "sites": [["Rb", "4e", -0.004, 0.1374, 0.3348], ["Rb", "4e", 0.4954, 0.6644, 0.1713], ["Zn", "4e", 0.1119, 0.1622, 0.0772], ["Zn", "4e", 0.2578, 0.1008, 0.7736], ["Zn", "4e", 0.3876, 0.1359, 0.0778], ["Se", "4e", 0.1142, 0.6317, 0.4069], ["Se", "4e", 0.2469, 0.5516, 0.7267], ["Se", "4e", 0.2581, -0.0188, 0.5553], ["Se", "4e", 0.3823, 0.6759, 0.4077], ["O", "4e", 0.0071, 0.7249, 0.3664], ["O", "4e", 0.083, 0.0899, 0.9483], ["O", "4e", 0.1468, 0.0656, 0.5714], ["O", "4e", 0.1548, 0.5748, 0.3021], ["O", "4e", 0.1807, 0.5661, 0.6235], ["O", "4e", 0.1955, 0.1487, 0.2746], ["O", "4e", 0.3134, 0.1758, 0.5078], ["O", "4e", 0.3087, 0.5233, 0.1658], ["O", "4e", 0.3536, 0.0436, 0.1998], ["O", "4e", 0.371, 0.0481, 0.8561], ["O", "4e", 0.4053, 0.6186, 0.5211], ["O", "4e", 0.4906, 0.7543, 0.3765]], "relaxed_in": "vdW-DF3-opt2", "starting_structure": "a measured one from the Crystallography Open Database", "before_relaxation": {"space_group": "P2_1/c", "cell": {"a": 14.063, "b": 7.103, "c": 14.608, "beta": 94.31}, "sites": [["Rb", "4e", 0.0001, 0.1315, 0.339], ["Rb", "4e", 0.4964, 0.6597, 0.1673], ["Zn", "4e", 0.1052, 0.1591, 0.0758], ["Zn", "4e", 0.2582, 0.101, 0.7702], ["Zn", "4e", 0.3867, 0.1257, 0.0782], ["Se", "4e", 0.1187, 0.6181, 0.4045], ["Se", "4e", 0.2446, 0.5437, 0.7274], ["Se", "4e", 0.2556, 0.0068, 0.552], ["Se", "4e", 0.383, 0.6713, 0.4061], ["O", "4e", 0.016, 0.7262, 0.3717], ["O", "4e", 0.0794, 0.0836, 0.9475], ["O", "4e", 0.145, 0.0764, 0.5702], ["O", "4e", 0.1504, 0.5539, 0.3008], ["O", "4e", 0.1774, 0.5582, 0.6274], ["O", "4e", 0.2006, 0.15, 0.2735], ["O", "4e", 0.3058, 0.1983, 0.5095], ["O", "4e", 0.308, 0.5044, 0.1594], ["O", "4e", 0.3518, 0.0324, 0.1998], ["O", "4e", 0.3717, 0.0399, 0.8534], ["O", "4e", 0.4045, 0.6162, 0.5178], ["O", "4e", 0.4908, 0.7456, 0.3788]]}}, "values": {"volume_Å3_per_atom": 17.17, "density_g_per_cm3": 4.03, "formation_energy_eV_per_atom": -1.316, "band_gap_eV": 4.02, "least_direct_gap_eV": 4.03, "magnetic_order": "none"}, "measured": ["The calculation began from the structure of COD 1560652 (Lü et al., Journal of Solid State Chemistry, 2016, doi:10.1016/j.jssc.2016.09.031)."], "notes_on_the_results": {"notes": ["Relaxed Rb₂Zn₃(SeO₃)₄: space group P2_1/c, 84 atoms in the primitive cell, 17.17 Å³ per atom, 4.03 g/cm³", "Neighbours: Rb1 and Rb2 have 7 O at 2.75 to 3.35 Å [more O from 3.64 Å]. Zn1, Zn2 and Zn3 have 4 O at 1.93 to 2.00 Å [ZnO₄, with angles of 92 to 132°]. Se1, Se2, Se3 and Se4 have 3 O at 1.72 to 1.73 Å [SeO₃ trigonal pyramid]. O1 and O12 have 1 Se at 1.73 Å, 1 Zn at 1.99 to 2.00 Å (Se–O–Zn 123 to 124°) and 2 Rb at 2.89 to 3.08 Å. O2, O3, O4, O6, O8, O10 and O11 have 1 Se at 1.72 to 1.73 Å, 1 Zn at 1.95 to 1.99 Å (Se–O–Zn 119 to 129°) and 1 Rb at 2.75 to 3.04 Å. O5 has 1 Se at 1.73 Å, 1 Zn at 1.96 Å (Se–O–Zn 119°) and 1 Rb at 3.34 Å. O7 has 1 Se at 1.73 Å and 1 Zn at 1.93 Å (Se–O–Zn 124°). O9 has 1 Se at 1.73 Å, 1 Zn at 1.99 Å (Se–O–Zn 127°) and 2 Rb at 2.90 and 3.35 Å. The shortest Zn–Zn distance is 3.81 Å and Rb–Zn 3.82 Å.", "DFT ends in this structure both from the starting structure and from a learned potential's guess.", "Formation energy: −1.316 eV per atom, from bcc Rb (space group Im-3m), hcp Zn (space group P6_3/mmc), trigonal Se (space group P3_121) and O₂ molecules.", "Magnetism: no moments survive from a start with parallel spins.", "Band gap (vdW-DF3-opt2): 4.02 eV, indirect, from Γ to a point near k = (0.25, 0, −0.25). At their nearest, the two edges' k-points lie 0.15 Å⁻¹ apart. The least direct gap is 4.03 eV, at Γ. Here k is in the reciprocal axes of the conventional cell."]}, "run_times": {"this_calculation": ["The learned potential PET-MAD, first guess at the structure, which DFT may not use (84 atoms): 20 s on 4 vCPUs (Intel Xeon).", "VASP, vdW-DF3-opt2 single point, 3 runs (84 atoms): from 16 min (4 k-points, spin-polarised, light settings) to 34 min (18 k-points) on 32 vCPUs, summing to 67 min.", "The learned potential PET-OMat, finite-difference Hessian to precondition DFT's relaxation, 3 runs (84 atoms): 26 to 32 s each on 4 vCPUs, summing to 85 s.", "VASP, vdW-DF3-opt2 relaxation, 3 runs (84 atoms, 4 k-points): from 36 min (3 steps) to 3.2 h (18 steps) on 32 vCPUs (Intel Xeon), summing to 6.2 h.", "VASP, vdW-DF3-opt2 single point with band energies (84 atoms, 8 k-points, bands at 113 k-points): 5.9 h on 32 vCPUs (Intel Xeon).", "Together these used 422 vCPU-hours."]}}